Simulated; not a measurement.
{"formula": "AcFePoO6", "space_group": "P-31c", "property": "magnetic ground state among collinear orders", "method": {"name": "r²SCAN+U (U = 2.5 eV on Fe)", "program": "dft", "known_error": "On oxides and halides with a U in our tests, it told rightly whether a magnet has a net moment or is an antiferromagnet in 158 of 184, missed measured ordered moments by 0.3 μB on average, and gave an order to 10 of 11 that really have none."}, "notes": ["The moments are spins alone, and a site's is that within a sphere whose radius is about 0.4 of its atom's shortest bond.", "The values with spin–orbit coupling rest on a further run, with no atom moved and the spins started along c. All the others leave it out.", "Nearly all the compounds of Po from which the hull is built are copies of like elements' compounds, so a missing competing phase is likelier than usual.", "In our tests on oxides, the gap in r²SCAN with a U missed measured ones by 0.5 eV on average, and was about as often too wide as too narrow.", "The nearest spins form triangles, whose three spins can't all be opposed. So a non-collinear order, which this search leaves out, may be lower."], "caution": "Some of these results are doubtful; see the notes after them.", "structure": {"cell": {"a": 5.367, "c": 10.817}, "sites": [["Fe", "2c", "1/3", "2/3", 0.25], ["Ac", "2b", 0, 0, 0], ["Po", "2d", "2/3", "1/3", 0.25], ["O", "12i", -0.0013, 0.3743, 0.6444]], "relaxed_in": "r²SCAN+U (U = 2.5 eV on Fe)", "starting_structure": "a guess, made by putting other elements into another crystal's structure, with its cell estimated from like compounds, by learned potentials and a fit to DFT's volumes"}, "values": {"magnetic_order": "antiferromagnetic", "kind_of_order_is_decided_in_this_method": true, "net_moment_μB_per_formula_unit": 0.0, "site_moments_μB": {"Fe": [4.02, -4.02], "O": [0.09, -0.09]}, "with_spin_orbit": {"sizes_of_spin_moments_μB": {"Fe": 4.02}}, "without_it_on_the_same_k_points": {"sizes_of_spin_moments_μB": {"Fe": 4.02}}, "list_of_orders": [{"order": "the ground state's order (spins opposed in 2/3 of the Fe–Fe pairs at 5.37 Å and 1/3 at 6.23 Å)", "energy_meV_per_magnetic_atom": -2.9}, {"order": "spins opposed in 2/3 of the Fe–Fe pairs at 5.37 Å and half at 6.23 Å", "energy_meV_per_magnetic_atom": -2.4}, {"order": "spins opposed in 2/3 of the Fe–Fe pairs at 5.37 Å and 2/3 at 6.23 Å", "energy_meV_per_magnetic_atom": -2.1}, {"order": "spins opposed in none of the Fe–Fe pairs at 5.37 Å and all at 6.23 Å", "energy_meV_per_magnetic_atom": -1.0}, {"order": "parallel spins", "energy_meV_per_magnetic_atom": 0}]}, "ground_state": {"method": "r²SCAN+U", "program": "dft", "energy_above_hull_meV_per_atom": 17}, "notes_on_the_results": {"notes": ["By their coarse meshes of k-points, the list's energies can be several meV off.", "Spins are opposed in 2/3 of the Fe–Fe pairs at 5.37 Å and in 1/3 at 6.23 Å. The spins form (100) layers 1.6 to 3.1 Å apart, two up and two down.", "This is the lowest state found from seven collinear starts. The list's distances and energies, per Fe, are from rougher runs with fewer k-points, on the structure relaxed from parallel spins. With the full k-points, and relaxed only where that promised a gain, this state lies 2.8 meV per Fe below parallel spins. Relaxing this order promised next to no gain, so its structure is the one to which the parallel start relaxed. The list leaves out further states, from −0.5 up."]}}